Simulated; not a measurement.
{"series": "Core levels of the products of the adsorption of SiHCl3 on the metals, nitrides and oxides that meet in selective deposition", "what_changes": "the surface", "about": "These values are gathered from the members' own records, and the series may have further members that aren't given here. A pair of members is compared in the methods that have both. The methods disagree on it if two put it in opposite orders, each by more than any stated margin, and it's otherwise too close to tell if one is within that margin. Signs are counted likewise. A percentage is null where the mean size is within the margin. Agreement between methods doesn't show that they're right.", "quantities": [{"quantity": "Si 2p3/2 binding energy from the Fermi level, in eV", "methods_and_checks": ["Plane-wave PAW DFT in VASP 6.6.1, as the difference of total energies with and without a core hole, corrected on a surface for the hole's periodic images. Each functional takes the same structure, which r²SCAN+rVV10 in our DFT code relaxed, mostly from a learned potential's proposal. Each element's binding energies are tied to one measured line, so the functionals' agreement on their size shows little, and it's their changes between members that test them. The runs have a frozen core, and on our test molecules r²SCAN's 2p shifts of Al, Si, P and S were on average 6 to 7% larger than all-electron PySCF's, by up to 0.6 eV, and some metals' were off by as large a share or more. A small shift whose initial- and final-state parts nearly cancel can be off by a larger one. A member with unlike atoms of an element gives the sort that its note names. Unless the quantity names an element, that atom can be of another element from one member to the next, as the one that binds comes first. Outside metals each face has its own zero, its vacuum level, so a change of binding energy between faces includes that of their potentials, and spectra wouldn't show it as it stands. Members can differ in their site and coverage, and their own records have the known errors."], "members": [{"member": "bare Cu(111)", "note": "2p3/2 of Si in Cl2HSi, bonded to H and 2 Cl, and to 3 Cu of the surface; its sort is unchecked against measurements", "r²SCAN": 100.83, "RPBE": 100.8, "PBEsol": 100.83}, {"member": "bare Co(0001)", "note": "2p3/2 of Si in Cl2Si, bonded to 2 Cl, and to 3 Co of the surface; its sort is unchecked against measurements", "r²SCAN": 100.36, "RPBE": 100.36, "PBEsol": 100.44}, {"member": "bare Ru(0001)", "note": "2p3/2 of Si in Cl2Si, bonded to 2 Cl, and to 3 Ru of the surface; its sort is unchecked against measurements", "r²SCAN": 100.14, "RPBE": 100.14, "PBEsol": 100.22}, {"member": "Ru(0001), with a quarter layer of O in hcp hollows (2×2)", "note": "2p3/2 of Si in Cl2Si, bonded to 2 Cl, and to O and Ru of the surface; its sort is unchecked against measurements", "r²SCAN": 100.65, "RPBE": 100.63, "PBEsol": 100.65}, {"member": "bare Mo(110)", "note": "2p3/2 of Si in SiH, bonded to H, and to 4 Mo of the surface; its sort is unchecked against measurements", "r²SCAN": 98.67, "RPBE": 98.79, "PBEsol": 98.91}, {"member": "Mo(110), with half a layer of O in threefold hollows (2×1)", "note": "2p3/2 of Si in Cl2HSi, bonded to H and 2 Cl, and to O of the surface; its sort is unchecked against measurements", "r²SCAN": 102.85, "RPBE": 102.71, "PBEsol": 102.64}, {"member": "bare W(110)", "note": "2p3/2 of Si in Cl2HSi, bonded to H and 2 Cl, and to 4 W of the surface; its sort is unchecked against measurements", "r²SCAN": 100.57, "RPBE": 100.56, "PBEsol": 100.61}, {"member": "bare TiN(100)", "note": "2p3/2 of Si in Cl2HSi, bonded to H and 2 Cl, and to Ti of the surface; its sort is unchecked against measurements", "r²SCAN": 101.2, "RPBE": 101.11, "PBEsol": 101.14}], "agreement": {"margin": 0.1, "all methods": {"on_each_member's_sign": {"agree": 8, "disagree": 0}, "on_each_pair's_order": {"agree": 27, "disagree": 0, "too_close_to_tell": 1}}, "RPBE against r²SCAN": {"on_each_member's_sign": {"agree": 8, "disagree": 0}, "on_each_pair's_order": {"agree": 27, "disagree": 0, "too_close_to_tell": 1}, "mean_difference": -0.0213, "mean_absolute_difference_as_percent_of_the_mean_size": 0.1, "mean_absolute_difference_in_changes_between_members_as_percent_of_their_mean_size": 6.6}, "PBEsol against r²SCAN": {"on_each_member's_sign": {"agree": 8, "disagree": 0}, "on_each_pair's_order": {"agree": 27, "disagree": 0, "too_close_to_tell": 1}, "mean_difference": 0.0213, "mean_absolute_difference_as_percent_of_the_mean_size": 0.1, "mean_absolute_difference_in_changes_between_members_as_percent_of_their_mean_size": 11.5}}}, {"quantity": "shift from free SiHCl3's Si bonded to H and 3 Cl, in eV", "methods_and_checks": ["Plane-wave PAW DFT in VASP 6.6.1, as the difference of total energies with and without a core hole, corrected on a surface for the hole's periodic images. Each functional takes the same structure, which r²SCAN+rVV10 in our DFT code relaxed, mostly from a learned potential's proposal. Each element's binding energies are tied to one measured line, so the functionals' agreement on their size shows little, and it's their changes between members that test them. The runs have a frozen core, and on our test molecules r²SCAN's 2p shifts of Al, Si, P and S were on average 6 to 7% larger than all-electron PySCF's, by up to 0.6 eV, and some metals' were off by as large a share or more. A small shift whose initial- and final-state parts nearly cancel can be off by a larger one. A member with unlike atoms of an element gives the sort that its note names. Unless the quantity names an element, that atom can be of another element from one member to the next, as the one that binds comes first. Outside metals each face has its own zero, its vacuum level, so a change of binding energy between faces includes that of their potentials, and spectra wouldn't show it as it stands. Members can differ in their site and coverage, and their own records have the known errors."], "members": [{"member": "bare Cu(111)", "note": "2p3/2 of Si in Cl2HSi, bonded to H and 2 Cl, and to 3 Cu of the surface; counted from free SiHCl3's Si bonded to H and 3 Cl; its sort is unchecked against measurements", "r²SCAN": -3.86, "RPBE": -3.91, "PBEsol": -3.63}, {"member": "bare Co(0001)", "note": "2p3/2 of Si in Cl2Si, bonded to 2 Cl, and to 3 Co of the surface; counted from free SiHCl3's Si bonded to H and 3 Cl; its sort is unchecked against measurements", "r²SCAN": -4.17, "RPBE": -4.18, "PBEsol": -3.84}, {"member": "bare Ru(0001)", "note": "2p3/2 of Si in Cl2Si, bonded to 2 Cl, and to 3 Ru of the surface; counted from free SiHCl3's Si bonded to H and 3 Cl; its sort is unchecked against measurements", "r²SCAN": -4.36, "RPBE": -4.31, "PBEsol": -3.99}, {"member": "Ru(0001), with a quarter layer of O in hcp hollows (2×2)", "note": "2p3/2 of Si in Cl2Si, bonded to 2 Cl, and to O and Ru of the surface; counted from free SiHCl3's Si bonded to H and 3 Cl; its sort is unchecked against measurements", "r²SCAN": -3.69, "RPBE": -3.67, "PBEsol": -3.43}, {"member": "bare Mo(110)", "note": "2p3/2 of Si in SiH, bonded to H, and to 4 Mo of the surface; counted from free SiHCl3's Si bonded to H and 3 Cl; its sort is unchecked against measurements", "r²SCAN": -6.24, "RPBE": -6.09, "PBEsol": -5.73}, {"member": "Mo(110), with half a layer of O in threefold hollows (2×1)", "note": "2p3/2 of Si in Cl2HSi, bonded to H and 2 Cl, and to O of the surface; counted from free SiHCl3's Si bonded to H and 3 Cl; its sort is unchecked against measurements", "r²SCAN": -1.6, "RPBE": -1.71, "PBEsol": -1.59}, {"member": "bare W(110)", "note": "2p3/2 of Si in Cl2HSi, bonded to H and 2 Cl, and to 4 W of the surface; counted from free SiHCl3's Si bonded to H and 3 Cl; its sort is unchecked against measurements", "r²SCAN": -4.06, "RPBE": -4.08, "PBEsol": -3.85}, {"member": "bare TiN(100)", "note": "2p3/2 of Si in Cl2HSi, bonded to H and 2 Cl, and to Ti of the surface; counted from free SiHCl3's Si bonded to H and 3 Cl; its sort is unchecked against measurements", "r²SCAN": -5.64, "RPBE": -5.58, "PBEsol": -5.34}], "agreement": {"margin": 0.1, "all methods": {"on_each_member's_sign": {"agree": 8, "disagree": 0}, "on_each_pair's_order": {"agree": 27, "disagree": 0, "too_close_to_tell": 1}}, "RPBE against r²SCAN": {"on_each_member's_sign": {"agree": 8, "disagree": 0}, "on_each_pair's_order": {"agree": 27, "disagree": 0, "too_close_to_tell": 1}, "mean_difference": 0.0113, "mean_absolute_difference_as_percent_of_the_mean_size": 1.4, "mean_absolute_difference_in_changes_between_members_as_percent_of_their_mean_size": 6.0}, "PBEsol against r²SCAN": {"on_each_member's_sign": {"agree": 8, "disagree": 0}, "on_each_pair's_order": {"agree": 27, "disagree": 0, "too_close_to_tell": 1}, "mean_difference": 0.277, "mean_absolute_difference_as_percent_of_the_mean_size": 6.6, "mean_absolute_difference_in_changes_between_members_as_percent_of_their_mean_size": 10.6}}}, {"quantity": "Cl 2p3/2 binding energy from the Fermi level, in eV", "methods_and_checks": ["Plane-wave PAW DFT in VASP 6.6.1, as the difference of total energies with and without a core hole, corrected on a surface for the hole's periodic images. Each functional takes the same structure, which r²SCAN+rVV10 in our DFT code relaxed, mostly from a learned potential's proposal. Each element's binding energies are tied to one measured line, so the functionals' agreement on their size shows little, and it's their changes between members that test them. The runs have a frozen core, and on our test molecules r²SCAN's 2p shifts of Al, Si, P and S were on average 6 to 7% larger than all-electron PySCF's, by up to 0.6 eV, and some metals' were off by as large a share or more. A small shift whose initial- and final-state parts nearly cancel can be off by a larger one. A member with unlike atoms of an element gives the sort that its note names. Unless the quantity names an element, that atom can be of another element from one member to the next, as the one that binds comes first. Outside metals each face has its own zero, its vacuum level, so a change of binding energy between faces includes that of their potentials, and spectra wouldn't show it as it stands. Members can differ in their site and coverage, and their own records have the known errors."], "members": [{"member": "bare Cu(111)", "note": "2p3/2 of Cl, bonded to 3 Cu of the surface; its sort is unchecked against measurements", "r²SCAN": 198.22, "RPBE": 198.29, "PBEsol": 198.3}, {"member": "bare Co(0001)", "note": "2p3/2 of Cl, bonded to 3 Co of the surface; its sort is unchecked against measurements", "r²SCAN": 198.61, "RPBE": 198.65, "PBEsol": 198.67}, {"member": "bare Ru(0001)", "note": "2p3/2 of Cl, bonded to 3 Ru of the surface; its sort is unchecked against measurements", "r²SCAN": 198.79, "RPBE": 198.87, "PBEsol": 198.92}, {"member": "Ru(0001), with a quarter layer of O in hcp hollows (2×2)", "note": "2p3/2 of Cl, bonded to 3 Ru of the surface; its sort is unchecked against measurements", "r²SCAN": 198.64, "RPBE": 198.72, "PBEsol": 198.8}, {"member": "bare Mo(110)", "note": "2p3/2 of Cl, bonded to 3 Mo of the surface; its sort is unchecked against measurements", "r²SCAN": 199.4, "RPBE": 199.44, "PBEsol": 199.49}, {"member": "Mo(110), with half a layer of O in threefold hollows (2×1)", "note": "2p3/2 of Cl, bonded to 3 Mo of the surface; its sort is unchecked against measurements", "r²SCAN": 199.09, "RPBE": 199.13, "PBEsol": 199.18}, {"member": "bare W(110)", "note": "2p3/2 of Cl, bonded to 3 W of the surface; its sort is unchecked against measurements", "r²SCAN": 199.6, "RPBE": 199.66, "PBEsol": 199.69}, {"member": "bare TiN(100)", "note": "2p3/2 of Cl, bonded to Ti of the surface; its sort is unchecked against measurements", "r²SCAN": 198.04, "RPBE": 198.0, "PBEsol": 197.99}], "agreement": {"margin": 0.1, "all methods": {"on_each_member's_sign": {"agree": 8, "disagree": 0}, "on_each_pair's_order": {"agree": 27, "disagree": 0, "too_close_to_tell": 1}}, "RPBE against r²SCAN": {"on_each_member's_sign": {"agree": 8, "disagree": 0}, "on_each_pair's_order": {"agree": 27, "disagree": 0, "too_close_to_tell": 1}, "mean_difference": 0.0463, "mean_absolute_difference_as_percent_of_the_mean_size": 0.0, "mean_absolute_difference_in_changes_between_members_as_percent_of_their_mean_size": 6.2}, "PBEsol against r²SCAN": {"on_each_member's_sign": {"agree": 8, "disagree": 0}, "on_each_pair's_order": {"agree": 27, "disagree": 0, "too_close_to_tell": 1}, "mean_difference": 0.0813, "mean_absolute_difference_as_percent_of_the_mean_size": 0.0, "mean_absolute_difference_in_changes_between_members_as_percent_of_their_mean_size": 10.0}}}, {"quantity": "shift from free SiHCl3's Cl bonded to Si, in eV", "methods_and_checks": ["Plane-wave PAW DFT in VASP 6.6.1, as the difference of total energies with and without a core hole, corrected on a surface for the hole's periodic images. Each functional takes the same structure, which r²SCAN+rVV10 in our DFT code relaxed, mostly from a learned potential's proposal. Each element's binding energies are tied to one measured line, so the functionals' agreement on their size shows little, and it's their changes between members that test them. The runs have a frozen core, and on our test molecules r²SCAN's 2p shifts of Al, Si, P and S were on average 6 to 7% larger than all-electron PySCF's, by up to 0.6 eV, and some metals' were off by as large a share or more. A small shift whose initial- and final-state parts nearly cancel can be off by a larger one. A member with unlike atoms of an element gives the sort that its note names. Unless the quantity names an element, that atom can be of another element from one member to the next, as the one that binds comes first. Outside metals each face has its own zero, its vacuum level, so a change of binding energy between faces includes that of their potentials, and spectra wouldn't show it as it stands. Members can differ in their site and coverage, and their own records have the known errors."], "members": [{"member": "bare Cu(111)", "note": "2p3/2 of Cl, bonded to 3 Cu of the surface; counted from free SiHCl3's Cl bonded to Si; its sort is unchecked against measurements", "r²SCAN": -3.53, "RPBE": -3.61, "PBEsol": -3.37}, {"member": "bare Co(0001)", "note": "2p3/2 of Cl, bonded to 3 Co of the surface; counted from free SiHCl3's Cl bonded to Si; its sort is unchecked against measurements", "r²SCAN": -2.97, "RPBE": -3.08, "PBEsol": -2.81}, {"member": "bare Ru(0001)", "note": "2p3/2 of Cl, bonded to 3 Ru of the surface; counted from free SiHCl3's Cl bonded to Si; its sort is unchecked against measurements", "r²SCAN": -2.77, "RPBE": -2.78, "PBEsol": -2.5}, {"member": "Ru(0001), with a quarter layer of O in hcp hollows (2×2)", "note": "2p3/2 of Cl, bonded to 3 Ru of the surface; counted from free SiHCl3's Cl bonded to Si; its sort is unchecked against measurements", "r²SCAN": -2.76, "RPBE": -2.77, "PBEsol": -2.49}, {"member": "bare Mo(110)", "note": "2p3/2 of Cl, bonded to 3 Mo of the surface; counted from free SiHCl3's Cl bonded to Si; its sort is unchecked against measurements", "r²SCAN": -2.57, "RPBE": -2.62, "PBEsol": -2.36}, {"member": "Mo(110), with half a layer of O in threefold hollows (2×1)", "note": "2p3/2 of Cl, bonded to 3 Mo of the surface; counted from free SiHCl3's Cl bonded to Si; its sort is unchecked against measurements", "r²SCAN": -2.42, "RPBE": -2.48, "PBEsol": -2.25}, {"member": "bare W(110)", "note": "2p3/2 of Cl, bonded to 3 W of the surface; counted from free SiHCl3's Cl bonded to Si; its sort is unchecked against measurements", "r²SCAN": -2.09, "RPBE": -2.17, "PBEsol": -1.98}, {"member": "bare TiN(100)", "note": "2p3/2 of Cl, bonded to Ti of the surface; counted from free SiHCl3's Cl bonded to Si; its sort is unchecked against measurements", "r²SCAN": -5.86, "RPBE": -5.88, "PBEsol": -5.7}], "agreement": {"margin": 0.1, "all methods": {"on_each_member's_sign": {"agree": 8, "disagree": 0}, "on_each_pair's_order": {"agree": 27, "disagree": 0, "too_close_to_tell": 1}}, "RPBE against r²SCAN": {"on_each_member's_sign": {"agree": 8, "disagree": 0}, "on_each_pair's_order": {"agree": 27, "disagree": 0, "too_close_to_tell": 1}, "mean_difference": -0.0525, "mean_absolute_difference_as_percent_of_the_mean_size": 1.7, "mean_absolute_difference_in_changes_between_members_as_percent_of_their_mean_size": 3.7}, "PBEsol against r²SCAN": {"on_each_member's_sign": {"agree": 8, "disagree": 0}, "on_each_pair's_order": {"agree": 27, "disagree": 0, "too_close_to_tell": 1}, "mean_difference": 0.189, "mean_absolute_difference_as_percent_of_the_mean_size": 6.0, "mean_absolute_difference_in_changes_between_members_as_percent_of_their_mean_size": 5.5}}}, {"quantity": "shift from the substrate's own line, of a surface atom that the species has changed, in eV", "methods_and_checks": ["Plane-wave PAW DFT in VASP 6.6.1, as the difference of total energies with and without a core hole, corrected on a surface for the hole's periodic images. Each functional takes the same structure, which r²SCAN+rVV10 in our DFT code relaxed, mostly from a learned potential's proposal. Each element's binding energies are tied to one measured line, so the functionals' agreement on their size shows little, and it's their changes between members that test them. The runs have a frozen core, and on our test molecules r²SCAN's 2p shifts of Al, Si, P and S were on average 6 to 7% larger than all-electron PySCF's, by up to 0.6 eV, and some metals' were off by as large a share or more. A small shift whose initial- and final-state parts nearly cancel can be off by a larger one. A member with unlike atoms of an element gives the sort that its note names. Unless the quantity names an element, that atom can be of another element from one member to the next, as the one that binds comes first. Outside metals each face has its own zero, its vacuum level, so a change of binding energy between faces includes that of their potentials, and spectra wouldn't show it as it stands. Members can differ in their site and coverage, and their own records have the known errors."], "members": [{"member": "bare Cu(111)", "note": "2p3/2 of surface Cu bonded to 9 Cu, and to Si of the species; the mean of 1 at -0.19 and 1 at 0.31 in r²SCAN; its sort is unchecked against measurements", "r²SCAN": 0.06, "RPBE": 0.05, "PBEsol": 0.05}, {"member": "bare Co(0001)", "note": "2p3/2 of surface Co bonded to H and 9 Co, and to Si of the species; its own record has a doubt; its sort is unchecked against measurements", "r²SCAN": -0.06, "RPBE": -0.05, "PBEsol": -0.08}, {"member": "bare Ru(0001)", "note": "3d5/2 of surface Ru bonded to H and 9 Ru, and to Si of the species; its sort is unchecked against measurements", "r²SCAN": -0.35, "RPBE": -0.34, "PBEsol": -0.36}, {"member": "Ru(0001), with a quarter layer of O in hcp hollows (2×2)", "note": "3d5/2 of surface Ru bonded to H and 9 Ru, and to Si of the species; its sort is unchecked against measurements", "r²SCAN": -0.25, "RPBE": -0.24, "PBEsol": -0.26}, {"member": "bare Mo(110)", "note": "3d5/2 of surface Mo bonded to 10 Mo, and to Si and Cl of the species; its sort is unchecked against measurements", "r²SCAN": -0.1, "RPBE": -0.12, "PBEsol": -0.13}, {"member": "Mo(110), with half a layer of O in threefold hollows (2×1)", "note": "3d5/2 of surface Mo bonded to O and 10 Mo, and to Cl of the species; its sort is unchecked against measurements", "r²SCAN": 0.21, "RPBE": 0.16, "PBEsol": 0.16}, {"member": "bare W(110)", "note": "4f7/2 of surface W bonded to H and 10 W, and to Si of the species; its sort is unchecked against measurements", "r²SCAN": -0.39, "RPBE": -0.37, "PBEsol": -0.37}, {"member": "bare TiN(100)", "note": "2p3/2 of surface Ti bonded to 5 N, and to Cl of the species; its sort is unchecked against measurements", "r²SCAN": 0.24, "RPBE": 0.2, "PBEsol": 0.19}], "agreement": {"margin": 0.1, "all methods": {"on_each_member's_sign": {"agree": 5, "disagree": 0, "too_close_to_tell": 3}, "on_each_pair's_order": {"agree": 23, "disagree": 0, "too_close_to_tell": 5}}, "RPBE against r²SCAN": {"on_each_member's_sign": {"agree": 5, "disagree": 0, "too_close_to_tell": 3}, "on_each_pair's_order": {"agree": 23, "disagree": 0, "too_close_to_tell": 5}, "mean_difference": -0.00875, "mean_absolute_difference_as_percent_of_the_mean_size": 10.2, "mean_absolute_difference_in_changes_between_members_as_percent_of_their_mean_size": 10.4}, "PBEsol against r²SCAN": {"on_each_member's_sign": {"agree": 5, "disagree": 0, "too_close_to_tell": 3}, "on_each_pair's_order": {"agree": 24, "disagree": 0, "too_close_to_tell": 4}, "mean_difference": -0.02, "mean_absolute_difference_as_percent_of_the_mean_size": 12.0, "mean_absolute_difference_in_changes_between_members_as_percent_of_their_mean_size": 9.3}}}]}